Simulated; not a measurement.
{"formula": "Cs3OCl", "space_group": "Pnma", "property": "refractive index and optical absorption", "method": {"name": "r²SCAN+rVV10 by independent particles, moved to HSE06's gap, without excitons, local fields, phonons or spin–orbit coupling", "program": "dft", "known_error": "In our tests on 54 crystals with direct gaps over 1.2 eV, it missed the refractive index measured below the gap by 3% on average, while Abbe numbers were about a quarter too high, and absorption near the edge was often only half the measured."}, "notes": ["The onsets share the error of HSE06's gap. In our tests on 150 semiconductors to which it gave 1 to 4 eV, HSE06 missed the measured gap by 0.3 eV on average, and was up to about 1 eV too narrow in ionic ones.", "The remaining notes are on the crystal's structure and ground state.", "The gap in r²SCAN+rVV10 is typically 20 to 30% too narrow, by our tests."], "caution": "The crystal's structure or ground state is in some doubt; see the notes after the results.", "structure": {"cell": {"a": 9.389, "b": 4.379, "c": 16.178}, "sites": [["Cs", "4c", 0.0301, 0.25, 0.1006], ["Cs", "4c", 0.1714, 0.25, 0.5007], ["Cs", "4c", 0.2875, 0.25, 0.7894], ["O", "4c", 0.1639, 0.25, 0.9377], ["Cl", "4c", 0.4237, 0.25, 0.1708]], "relaxed_in": "r²SCAN+rVV10", "starting_structure": "a measured one from the Crystallography Open Database"}, "values": {"refractive_index_at_long_wavelengths": 1.8, "electronic_permittivity": 3.25, "refractive_index_at_589_nm": 1.86, "refractive_index_at_589_nm_by_polarisation": {"along a": 1.85, "along b": 1.85, "along c": 1.88}, "birefringence_at_long_wavelengths": 0.028, "birefringence_at_589_nm": 0.035, "abbe_number": 19, "onset_of_direct_absorption_at_1_per_μm_eV": 3.47, "onset_above_band_gap_eV": 0.4, "onset_of_direct_absorption_at_10_per_μm_eV": 4.21, "direct_absorption_at_589_nm_per_μm": 0, "efficiency_of_an_ideal_solar_cell_0.5_μm_thick_by_direct_absorption_percent": 1.3}, "ground_state": {"method": "r²SCAN+rVV10", "program": "dft", "energy_above_hull_meV_per_atom": 0, "magnetic_order": "none"}, "notes_on_the_results": {"notes": ["Every transition is moved up by 0.76 eV, which makes the least direct gap 3.09 eV, as in HSE06. The band gap in HSE06 is 3.06 eV, and without phonons nothing is absorbed between the two.", "The transition across r²SCAN+rVV10's least direct gap, at Γ, is forbidden or nearly so: its Kane energy 2|p|²/m is under 0.01 eV. The first transition at that point whose mean Kane energy is 1 eV or more lies 1.48 eV higher.", "Direct absorption that is under 1 per μm, but can still matter in a thick piece, begins at the least direct gap of 3.09 eV.", "Some polarisation reaches 1 per μm at 3.40 eV, and at 3.53 eV all of them do, a spread of 0.13 eV. By axis, it is first reached at 3.52 eV along a, 3.53 eV along b and 3.40 eV along c.", "Up to 10 eV, the mean ε₂, smoothed, has peaks of 3.4 at 4.7 eV and 2.8 at 8.2 eV.", "Sunlight (AM1.5G) offers 1.5 mA/cm² above the band gap of 3.06 eV, of which a film 500 nm thick on a mirror, with no reflection at its front, absorbs 0.5. With only the radiative loss of a perfect absorber with that gap, a film's efficiency would be 1.3%.", "The remaining notes are on the crystal's structure and ground state.", "Learned potentials relaxed some other structures of this formula and put them higher, and DFT didn't calculate them, so one may still be lower."]}, "run_times": {"this_property": ["HSE06 single point with band energies (20 atoms, 20 k-points, bands at 6 k-points): 42 s on 32 vCPUs (AMD EPYC).", "r²SCAN+rVV10 single point with independent-particle optics, 2 runs (20 atoms, 30 k-points): 69 s (1 k-point for the optics, 40 empty bands) and 13 min (114 empty bands) on 4 vCPUs (AMD EPYC).", "Together these used 80 vCPU-minutes."]}}